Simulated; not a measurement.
{"formula": "La2BiN", "space_group": "P4/nmm", "property": "electric field gradients and quadrupole couplings", "method": {"name": "r²SCAN+rVV10", "program": "dft", "known_error": "In our tests on 74 crystals, 83 quadrupole couplings of various elements lay typically 10% from the measured ones, and within 25% four times in five, though small ones can be far off."}, "notes": ["The gradients are for atoms at rest. Vzz is the tensor's principal value of largest size. A coupling is the size of eQVzz/h, for the isotope's tabulated quadrupole moment Q (Stone, IAEA, INDC(NDS)-0833, 2021, and for Bi arXiv:2503.19488). A site's number counts its element's sites in the structure's order. The gradients are calculated with harder PAW data than usual, which can change the gradients at elements other than Bi by about a tenth.", "Spin–orbit coupling is left out, which can move the gradients at and beside Bi. In our tests it moved some heavy elements' by next to nothing, and Bi's in Bi₂Se₃ by over half."], "caution": "Some of these results are doubtful; see the notes after them.", "values": {"sites": {"La1": {"Vzz_1e21_V_per_m2": 12.2, "asymmetry": 0.0, "isotope": "139La", "quadrupole_coupling_size_MHz": 60.8, "highest_NQR_line_MHz": 13.0}, "La2": {"Vzz_1e21_V_per_m2": -15.5, "asymmetry": 0.0, "isotope": "139La", "quadrupole_coupling_size_MHz": 77.0, "highest_NQR_line_MHz": 16.5}, "Bi": {"Vzz_1e21_V_per_m2": 0.87, "asymmetry": 0.0, "Vzz_axis": "along c (along its bonds to La and N)", "isotope": "209Bi", "quadrupole_coupling_size_MHz": 8.88, "highest_NQR_line_MHz": 1.48}, "N": {"Vzz_1e21_V_per_m2": -1.38, "asymmetry": 0.0, "isotope": "14N", "quadrupole_coupling_size_MHz": 0.68, "highest_NQR_line_MHz": 0.51}}}, "structure": {"origin_choice": 2, "cell": {"a": 4.811, "c": 9.499}, "sites": [["La", "2a", 0.75, 0.25, 0], ["La", "2c", 0.25, 0.25, 0.3269], ["Bi", "2c", 0.25, 0.25, 0.6995], ["N", "2c", 0.25, 0.25, 0.0884]], "relaxed_in": "r²SCAN+rVV10", "starting_structure": "a calculated one from the Materials Project"}, "ground_state": {"method": "r²SCAN+rVV10", "program": "dft", "energy_above_hull_meV_per_atom": 0, "magnetic_order": "none"}, "notes_on_the_results": {"notes": ["At Bi, a coarser mesh of k-points changes the gradient by 11%.", "By Löwdin's projections, Bi's p orbital along the axis of Vzz holds 1.32 electrons, and the two across it 1.30 each on average. These counts move charge from anions to cations, so they compare only between sites with like neighbours, and to about 0.03 electron. So small an imbalance says little about the gradient.", "At La1, La2 and N, a coarser mesh of k-points may change the gradient by up to a quarter, or by 0.04 × 10²¹ V/m² where it is small.", "The remaining notes are on the crystal's structure and ground state.", "The ground state's bands, in r²SCAN+rVV10, touch or overlap only slightly, and that functional can close a real gap.", "Spin–orbit coupling takes the ground state's density of states at the Fermi level from 0.06 to 0.10 per eV per atom."]}, "run_times": {"this_property": ["r²SCAN+rVV10 single point with electric field gradients, 2 runs (8 atoms, 800 eV cutoff): 19 s (968 k-points) and 22 s (1,728 k-points) on 16 vCPUs (AMD EPYC).", "r²SCAN+rVV10 single point (8 atoms, 400 k-points): 16 s on 4 vCPUs (AMD EPYC).", "Together these used 12 vCPU-minutes."]}}